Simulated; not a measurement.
{"formula": "LiZnNbO4", "space_group": "P4_322", "property": "the electronic and static permittivities, Born charges and optical vibrations at Γ", "method": {"name": "the dielectric response, starting from the crystal as relaxed in r²SCAN+rVV10", "program": "our DFT code", "run_in": "r²SCAN+rVV10", "as_run": ["Our DFT code calculated the response to a field by perturbation theory in r²SCAN, and the vibrations at Γ from displacements in r²SCAN+rVV10, for the relaxed crystal."], "by_quantity": ["birefringence: r²SCAN, of the electrons alone, at long wavelengths; in size", "electronic permittivity: r²SCAN", "refractive index: r²SCAN, of the electrons alone, at long wavelengths"], "in_general": "Perturbation theory gives the electronic permittivity and, except in most magnets, the Born charges. Where it can't take the ground state's functional, another stands in. Harmonic vibrations give the ions' part. Against measurements, r²SCAN's electronic permittivity was typically 5% off (HSE06's 2%), at worst 31% high or 66% low, and the top frequency 3%. Across 120 crystals, r²SCAN's static permittivity was typically 4% off below 20, and 21% above. Our DFT code gives the electrons' response and force constants. A repeat uses VASP. Our own scripts take slopes where runs give only forces or Berry phases, impose symmetry and sum rules, find the modes, and apply Gonze and Lee's formulas."}, "notes": ["Our DFT code calculated the response to a field by perturbation theory in r²SCAN, and the vibrations at Γ from displacements in r²SCAN+rVV10, for the relaxed crystal."], "structure": {"cell": {"a": 6.056, "c": 8.318}, "sites": [["Li", "4a", 0, 0.2154, 0], ["Zn", "4c", 0.2588, 0.2588, 0.625], ["Nb", "4b", 0.5, 0.2121, 0], ["O", "8d", 0.0156, 0.262, 0.2522], ["O", "8d", 0.2651, 0.4807, 0.015]], "relaxed_in": "r²SCAN+rVV10", "starting_structure": "a measured one from the Crystallography Open Database"}, "values": {"electronic_permittivity": "4.23 (in r²SCAN)", "static_permittivity": 15.8, "refractive_index": "2.057 (in r²SCAN)", "birefringence": "0.042 (in r²SCAN)", "lowest_optical_vibration_at_Γ_in_cm⁻¹": 90, "highest_vibration_at_Γ_without_the_longitudinal_shift_in_cm⁻¹": 813, "highest_vibration_at_Γ_with_the_longitudinal_shift_in_cm⁻¹": 839}, "notes_on_the_results": {"notes": ["Electronic permittivity ε∞, with the ions held: 4.17 in the plane of a and b and 4.35 along c, with a mean of 4.23. Well below the gap and above the vibrations, the mean gives a refractive index of 2.057, and the birefringence is 0.042, with the higher index for a field along c.", "Born charges in e, as means over directions: Li +1.07 (principal values +0.82, +0.89 and +1.50), Zn +2.43 (principal values +2.17, +2.42 and +2.70), Nb +5.64 (principal values +4.87, +5.52 and +6.53), O1 −2.15 (principal values −3.63, −1.57 and −1.27), O2 −2.41 (principal values −3.50, −2.48 and −1.26).", "Static permittivity, with the ions free and the cell held: 14.0 in the plane of a and b and 19.2 along c, with a mean of 15.8. Of the 11.5 that the ions add to the mean, 1.35 comes from the vibration at 198 cm⁻¹ (kinetic energy 65% O and 32% Zn), 1.31 from that at 234 cm⁻¹ (47% O, 25% Zn and 22% Nb) and 1.22 from that at 336 cm⁻¹ (60% O, 17% Zn, 13% Nb and 10% Li). The lowest vibration that adds 0.1 or more is at 91 cm⁻¹ (62% Nb, 19% O and 10% Zn), and adds 0.10. The polar vibrations' mean frequency, weighted by what each adds and taken over inverse squares, is 231 cm⁻¹.", "Optical vibrations at Γ, without the longitudinal shift, run from 90 to 813 cm⁻¹, and number 81. The lowest one's kinetic energy is 60% Nb, 28% Zn and 11% O, and the highest one's 95% O. With the field that a long polar wave brings, the highest frequency in any direction is 839 cm⁻¹, and that vibration's kinetic energy is 86% O."]}, "run_times": {"this_calculation": ["Our DFT code, r²SCAN+rVV10 finite-difference Γ-point phonons with their ground state (28 atoms, 36 k-points): 91 s on 16 vCPUs (AMD EPYC).", "Our DFT code, r²SCAN DFPT permittivity and Born charges with their ground state (28 atoms, 36 k-points, further k-points of its own for the field's response): 23 s on 16 vCPUs (Intel Xeon).", "Together these used 30 vCPU-minutes."]}}